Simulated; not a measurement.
{"formula": "CoPd8", "space_group": "I4/mmm", "property": "relaxed structure and formation energy", "method": {"name": "r²SCAN", "program": "dft", "known_error": "On magnetic metals in our tests, it missed measured formation enthalpies by 0.08 eV per atom and volumes by 2% on average. Its competing phases and elements may have used one too. Put on one zero, their energies agreed within 0.13 meV per atom in nine of ten, but about one magnetic run in fifty ended in another state."}, "notes": ["A learned potential took the relaxation's first steps, and DFT finished it. No distortion of lower symmetry was looked for, except any that an order of spins or orbitals brings, so the crystal may be unstable against one.", "The hull is built from a list of measured and predicted phases of these elements, in the same method. Most of those were relaxed by a learned potential and then loosely by DFT, which in a few left the potential's cell as it was.", "In our tests the cohesive energies of 22 transition metals missed by 0.4 eV per atom on average, and a compound carries its elements' errors in proportion.", "The states at the Fermi level are averaged over about 0.1 eV.", "A label such as Pd1 counts that element's sites, in the structure's order.", "The formation energy is relative to ferromagnetic fcc Co (lower in r²SCAN than its usual form) and fcc Pd (ferromagnetic in r²SCAN, unlike the real metal; the moments lower it by about 10 meV per atom).", "Our list of phases has no other structure of this formula, so none was compared.", "r²SCAN puts the magnetic metals Cr, Fe and Co too low in energy beside many of their compounds, so one that has been made can seem unstable, most of all where that element is among its competing phases. In our tests, the formation energies of CoSb, Co₂P, Zr₂Co, HfCo₂, FeGe, FeSi and Cr₃Si lay about 0.1 to 0.2 eV per atom above measured ones, but those of Pt's alloys with Cr or Fe (CrPt₃, FePt, FePt₃ and Fe₃Pt) lay about as far below.", "r²SCAN can give a metal moments that are too large, or that the real one lacks, and can choose the wrong order."], "structure": {"cell": {"a": 8.248, "c": 3.873}, "sites": [["Co", "2a", 0, 0, 0], ["Pd", "8h", 0.3368, 0.3368, 0], ["Pd", "8i", 0.3296, 0, 0]], "relaxed_in": "r²SCAN", "before_relaxation": {"source": "a calculated one from the Open Quantum Materials Database", "space_group": "I4/mmm", "cell": {"a": 8.32, "c": 3.912}, "sites": [["Co", "2a", 0, 0, 0], ["Pd", "8h", 0.3374, 0.3374, 0], ["Pd", "8i", 0.329, 0, 0]]}}, "values": {"formation_energy_eV_per_atom": -0.021, "energy_above_hull_meV_per_atom": 0, "cohesive_energy_eV_per_atom": 4.19, "band_gap_eV": 0.0, "states_at_fermi_level_per_eV_per_atom": 0.97, "unenhanced_sommerfeld_coefficient_mJ_per_K2_per_mol_of_atoms": 2.28, "density_g_per_cm3": 11.48, "volume_Å3_per_atom": 14.63, "magnetic_order": "ferromagnetic", "kind_of_order_is_decided_in_this_method": true, "net_moment_μB_per_formula_unit": 4.72, "dimensions_of_bonding": 3, "is_polar": false, "nearest_neighbours_Å": {"Pd–Pd": 2.69, "Co–Pd": 2.72}, "neighbours": {"Co": "12 Pd at 2.72 Å [cuboctahedron]", "Pd1": "10 Pd at 2.69 to 2.80 Å and 2 Co at 2.72 Å [cuboctahedron]", "Pd2": "1 Co at 2.72 Å and 11 Pd (4 at 2.73, 6 at 2.78 and 1 at 2.81 Å) [cuboctahedron]"}, "shortest_distances_of_other_pairs_Å": {"Co–Co": 3.87}, "lowest_mixture_of_other_formulas": [{"formula": "CoPd4", "space_group": "I4/mmm", "share_of_atoms": 0.556, "formation_energy_eV_per_atom": -0.017, "structure_is_from": "Alexandria"}, {"formula": "Pd", "share_of_atoms": 0.444}], "energy_above_that_mixture_meV_per_atom": -12}, "notes_on_the_results": {"notes": ["The relaxed crystal is itself among the listed phases, one from OQMD."]}, "run_times": {"relaxation_and_ground_state": ["The learned potential PET-OMat, first guess at the structure, which DFT may not use (9 atoms): 12 s on 4 vCPUs (AMD EPYC).", "r²SCAN single point, 5 runs (9 atoms): from 12 s (81 k-points, spin-polarised) to 47 s (648 k-points, spin-polarised) on 4 vCPUs (AMD EPYC), summing to 1.9 min.", "r²SCAN single point, 5 runs (spin-polarised): from 18 s (18 atoms, 160 k-points, light settings) to 35 s (36 atoms, 80 k-points, light settings) on 16 vCPUs, summing to 2.2 min.", "r²SCAN relaxation (9 atoms, 320 k-points, spin-polarised, 5 steps): 12 s on 16 vCPUs (AMD EPYC).", "r²SCAN single point (9 atoms, 320 k-points, spin-polarised, light settings): 34 s on 4 vCPUs (AMD EPYC).", "r²SCAN single point with band energies (9 atoms, 648 k-points, bands at 159 k-points, spin-polarised): 21 s on 16 vCPUs (AMD EPYC).", "Together these used 55 vCPU-minutes."]}}